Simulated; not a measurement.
{"property": "hyperfine couplings of a paramagnetic defect, as ESR and ENDOR would see them", "host": "α-quartz SiO₂", "formula": "SiO2", "defect": "C on a site of O next to Ga on a site of Si", "symbol": "C_O–Ga_Si", "charge": 0, "spin_S": "1/2", "method": "Every coupling is calculated by DFT, and not measured, in the plane-wave PAW program VASP 6.6.1 (a patched build), with the tensors as in Szász, Hornos, Marsman and Gali (Phys. Rev. B 88, 075202). Each is under its method's name: the screened hybrid HSE06; DD-PBE0, an unscreened hybrid with a share of 1/ε∞ = 0.417 of exact exchange (with ε∞ from r²SCAN in our DFT code); the meta-GGA r²SCAN; or the GGA PBEsol. With less exact exchange a trapped carrier tends to spread further. The cell has 144 sites, on r²SCAN's lattice from our DFT code, with the Γ point alone, a cutoff of 405 eV and the PAW files C, Ga_d_GW, O and Si_GW. The starting structure and the spin came from an earlier search over sites, shapes and spins, in r²SCAN and HSE06 in our DFT code. HSE06 relaxed it at that spin, aiming at forces under 0.05 eV/Å. Each method was then made self-consistent at that one structure and spin, from HSE06's orbitals. The contact term includes VASP's perturbative term for the core's polarisation at C and O, which VASP finds with a GGA's potential in every method. It leaves out the frozen core's polarisation at Ga and Si. The calculation is scalar-relativistic, with no spin–orbit coupling, and so has no g shift and no orbital term. It has no vibrations either. Nuclear spins, moments and abundances are from EasySpin's table, after Stone (IAEA INDC(NDS)-0658 and 0650).", "lab_check": "For nuclei other than transition-metal guests' own, the method passed its check against 73 measured couplings of 45 centres: HSE06's median error in a coupling's size was 7%, with 65 within 30%. DD-PBE0's was 7%, r²SCAN's 10% and PBEsol's 19%. HSE06's median error in 16 measured quadrupole couplings' sizes was 8%, and 58 of 71 centres had the point group of their source's model. Signs weren't checked, and many of the measured values were read from abstracts or from others' tables. Another 8 measured centres have no finished calculation.", "known_error": "In tests in HSE06 on a few centres, the largest coupling of the atom with the most spin changed by up to 7% in a cell twice as large (5 centres, in SiC, AlN, Si₃N₄ and HfO₂), by up to 3% with a higher cutoff and finer grids (9 centres), and by under 1% when relaxed further (10). In the first two of those tests, weaker couplings changed by up to 11% and 6%. All of those were at the Γ point. For five more centres in smaller cells of InGaZnO₄, In₂O₃ and ZnO, three of them at a mean-value point, the higher cutoff and finer grids changed none by over 4%. In narrower gaps the spin reaches further, and the errors are larger: for Se⁺ in Si, in PBEsol, 512 sites on a mesh changed the nearest Si's coupling by about 20%, and a weaker one by over a factor of two. Each PAW file was tested on a few small radicals or free ions, against all-electron X2C in PySCF in the same functional, with the coupling's operator by our own code. Each isotope below has VASP's error in a for the worst test with s-like spin, and for the worst with pure p or d spin, whose a comes from polarisation alone, where there was such a test. Those errors are percentages of the all-electron HSE06 value, and a positive one lies on the side away from zero. With p or d spin, much of r²SCAN's and PBEsol's difference from HSE06 in a is this error in the core's treatment, so b and the atoms' spins compare the functionals more fairly. The field gradients weren't tested in that way. Quadrupole couplings of B, Zn, Ga, Ge and In may be somewhat off. Searching 61 defects again, with three times the random moves, found a lower state at 7 of their 183 stable charges (4%).", "definitions": "Couplings are for H = S·A·I, with the state's whole spin S, and include the sign of the isotope's magnetic moment. The isotropic part a is the contact term. The axial part b is half of the dipolar principal value of largest size, so an axial tensor has a + 2b along its axis and a − b across it. At g = 2, 28.0 MHz splits a line by 1 mT. Vzz is the electric field gradient's principal value of largest size, and η is |Vxx − Vyy|/|Vzz|. In the methods other than HSE06, b and Vzz are from the principal values whose axes lie nearest to HSE06's. An atom's spin is the net spin, in electrons, of all the space that is nearer to it than to any other atom, so a vacancy's is shared among its neighbours. The parts by angular momentum are those within its PAW sphere, which misses much of a diffuse orbital and can take in some of a neighbour's. Places are in Å from the defect's middle. They and the axes are in the Cartesian frame of the primitive cell below. A small v is a vacancy.", "structure_in_HSE06": {"in_words": "One C lies between the sites, with 1 O at 1.38 Å, 1 Si at 1.83 Å and 1 Ga at 1.89 Å. One Ga lies 0.79 Å from a 4-fold site of Si, with 2 O at 1.75 to 1.77 Å and 1 C at 1.89 Å. A 2-fold site of O is empty, 1.16 Å from the C and 1.66 Å from the Ga. Those two atoms are 1.89 Å apart.", "atoms_as_element_x_y_z_spin": ["C -0.08 -0.36 -0.81 0.76", "Ga 0.34 -0.27 1.04 0.01", "O 0.14 -1.66 -1.18 0.12", "Si -1.10 0.94 -1.61 0.03", "O 2.07 -0.26 1.29 0.00", "O -0.72 -1.23 2.08 0.01", "O -1.73 1.91 -0.47 0.01"]}, "spin_on_all_atoms_by_element": {"HSE06": {"C": 0.76, "Ga": 0.01, "O": 0.19, "Si": 0.04}, "DD-PBE0": {"C": 0.78, "Ga": 0.0, "O": 0.18, "Si": 0.04}, "r²SCAN": {"C": 0.76, "Ga": 0.0, "O": 0.2, "Si": 0.04}, "PBEsol": {"C": 0.71, "Ga": 0.01, "O": 0.23, "Si": 0.05}}, "isotopes": {"⁶⁹Ga": {"I": "3/2", "γ/2π_MHz/T": 10.248, "Q_barn": 0.171, "natural_abundance_percent": 60.108, "tests_on_radicals": {"with s-like spin": {"all_electron_a_in_HSE06_MHz": 1783, "VASP's_error_percent": {"HSE06": -1, "r²SCAN": -3, "PBEsol": 0}}, "with pure p spin": {"all_electron_a_in_HSE06_MHz": -310, "VASP's_error_percent": {"HSE06": 22, "r²SCAN": 31, "PBEsol": 5}}, "VASP's_error_in_b_in_HSE06_percent": -2}}, "¹³C": {"I": "1/2", "γ/2π_MHz/T": 10.708, "natural_abundance_percent": 1.07, "tests_on_radicals": {"with s-like spin": {"all_electron_a_in_HSE06_MHz": 288, "VASP's_error_percent": {"HSE06": 1, "r²SCAN": 9, "PBEsol": 5}}, "with pure p spin": {"all_electron_a_in_HSE06_MHz": 83.2, "VASP's_error_percent": {"HSE06": 5, "r²SCAN": 40, "PBEsol": 19}}, "VASP's_error_in_b_in_HSE06_percent": 3}}, "¹⁷O": {"I": "5/2", "γ/2π_MHz/T": -5.774, "Q_barn": -0.0256, "natural_abundance_percent": 0.038, "tests_on_radicals": {"with s-like spin": {"all_electron_a_in_HSE06_MHz": -275, "VASP's_error_percent": {"HSE06": 3, "r²SCAN": 15, "PBEsol": 6}}, "with pure p spin": {"all_electron_a_in_HSE06_MHz": -58.8, "VASP's_error_percent": {"HSE06": 5, "r²SCAN": 69, "PBEsol": 19}}, "VASP's_error_in_b_in_HSE06_percent": 2}}, "²⁹Si": {"I": "1/2", "γ/2π_MHz/T": -8.465, "natural_abundance_percent": 4.6832, "tests_on_radicals": {"with s-like spin": {"all_electron_a_in_HSE06_MHz": -416, "VASP's_error_percent": {"HSE06": 1, "r²SCAN": -5, "PBEsol": 2}}, "with pure p spin": {"all_electron_a_in_HSE06_MHz": -145, "VASP's_error_percent": {"HSE06": 3, "r²SCAN": -15, "PBEsol": 8}}, "VASP's_error_in_b_in_HSE06_percent": -1}}}, "about_the_shells": "No symmetry was imposed on the runs. The approximate point group has those of the crystal's operations that keep the nearby atoms within 0.07 Å (0.2 Å in a flexible network, if its bonds match), and the main spins and their couplings within 15%, in HSE06 or on a mesh if one was run. Spins and tensors are averaged over it, since the supercell and its k-point often have less symmetry than the defect. Where they split like nuclei by more than that, the group found is too low. A shell is the nuclei of one element that lie about as far from the defect's middle and whose principal values match within about 5% of the largest, by symmetry or by chance. Its values are their mean, and its place, neighbours and axis are those of one of them. Only the defect's own atoms, those with the most spin and the most strongly coupled are given, and none that lies nearly as close to the defect's image in the next cell. The values are for one frozen structure, whose spin can be gathered on fewer atoms than ESR finds. A real centre that hops or tunnels between like distortions shows their average, and one on another of the host's sites may differ.", "approximate_point_group": "C1", "shells": [{"nucleus": "⁶⁹Ga", "count": 1, "role": "the defect's own", "place_Å": "0.34 -0.27 1.04", "from_the_nearest_atom_with_the_most_spin_Å": 1.89, "neighbours": "2 O at 1.75 to 1.77 Å and 1 C at 1.89 Å", "spin_on_each_atom": {"HSE06": 0.007, "DD-PBE0": 0.004, "r²SCAN": 0.003, "PBEsol": 0.01}, "spin_in_its_sphere_in_HSE06": {"s": -0.012, "p": -0.004, "d": 0.015}, "isotropic_a_MHz": {"HSE06": -247, "DD-PBE0": -272, "r²SCAN": -269, "PBEsol": -219}, "axial_b_MHz": {"HSE06": 5.88, "DD-PBE0": 6.05, "r²SCAN": 6.17, "PBEsol": 5.75}, "principal_values_in_HSE06_MHz": [-258, -247, -235], "quadrupole_coupling_eQVzz/h_MHz": {"HSE06": 115, "DD-PBE0": 118, "r²SCAN": 112, "PBEsol": 111}, "η_in_HSE06": 0.22}, {"nucleus": "¹³C", "count": 1, "role": "the defect's own and the one with the most spin in HSE06", "place_Å": "-0.08 -0.36 -0.81", "neighbours": "1 O at 1.38 Å, 1 Si at 1.83 Å and 1 Ga at 1.89 Å", "spin_on_each_atom": {"HSE06": 0.759, "DD-PBE0": 0.781, "r²SCAN": 0.762, "PBEsol": 0.714}, "spin_in_its_sphere_in_HSE06": {"s": 0.027, "p": 0.383}, "isotropic_a_MHz": {"HSE06": 95.6, "DD-PBE0": 113, "r²SCAN": 157, "PBEsol": 66.2}, "core's_part_of_a_in_HSE06_MHz": -83.6, "axial_b_MHz": {"HSE06": 71.7, "DD-PBE0": 72.7, "r²SCAN": 74.2, "PBEsol": 66.9}, "principal_values_in_HSE06_MHz": [239, 26.8, 21.0], "axis_of_b_in_HSE06": "0.89 0.34 -0.32"}, {"nucleus": "¹⁷O", "count": 1, "place_Å": "0.14 -1.66 -1.18", "from_the_nearest_atom_with_the_most_spin_Å": 1.38, "neighbours": "1 C at 1.38 Å and 1 Si at 1.64 Å", "spin_on_each_atom": {"HSE06": 0.121, "DD-PBE0": 0.113, "r²SCAN": 0.123, "PBEsol": 0.137}, "spin_in_its_sphere_in_HSE06": {"s": 0.002, "p": 0.091}, "isotropic_a_MHz": {"HSE06": -16.7, "DD-PBE0": -19.7, "r²SCAN": -30.5, "PBEsol": -8.58}, "core's_part_of_a_in_HSE06_MHz": 17.1, "axial_b_MHz": {"HSE06": -22.0, "DD-PBE0": -21.2, "r²SCAN": -21.5, "PBEsol": -23.3}, "principal_values_in_HSE06_MHz": [-60.6, 5.97, 4.68], "axis_of_b_in_HSE06": "0.84 0.42 -0.34", "quadrupole_coupling_eQVzz/h_MHz": {"HSE06": -9.93, "DD-PBE0": -10.2, "r²SCAN": -9.8, "PBEsol": -9.33}, "η_in_HSE06": 0.33}, {"nucleus": "²⁹Si", "count": 1, "place_Å": "-1.10 0.94 -1.61", "from_the_nearest_atom_with_the_most_spin_Å": 1.83, "neighbours": "3 O at 1.61 to 1.62 Å and 1 C at 1.83 Å", "spin_on_each_atom": {"HSE06": 0.03, "DD-PBE0": 0.028, "r²SCAN": 0.025, "PBEsol": 0.035}, "spin_in_its_sphere_in_HSE06": {"s": -0.005, "p": -0.001, "d": 0.011}, "isotropic_a_MHz": {"HSE06": 47.7, "DD-PBE0": 54.1, "r²SCAN": 51.7, "PBEsol": 37.7}, "axial_b_MHz": {"HSE06": -3.37, "DD-PBE0": -3.39, "r²SCAN": -3.43, "PBEsol": -3.34}, "principal_values_in_HSE06_MHz": [52.5, 49.6, 41.0], "axis_of_b_in_HSE06": "0.59 0.56 -0.58"}, {"nucleus": "²⁹Si", "count": 1, "place_Å": "1.19 -2.90 -1.45", "from_the_nearest_atom_with_the_most_spin_Å": 2.91, "neighbours": "4 O at 1.61 to 1.64 Å", "spin_on_each_atom": {"HSE06": 0.011, "DD-PBE0": 0.009, "r²SCAN": 0.011, "PBEsol": 0.013}, "spin_in_its_sphere_in_HSE06": {"s": 0.002, "p": 0.004, "d": 0.004}, "isotropic_a_MHz": {"HSE06": -15.6, "DD-PBE0": -13.7, "r²SCAN": -17.0, "PBEsol": -18.5}, "axial_b_MHz": {"HSE06": -2.34, "DD-PBE0": -2.2, "r²SCAN": -2.39, "PBEsol": -2.56}, "principal_values_in_HSE06_MHz": [-20.3, -13.4, -13.2], "axis_of_b_in_HSE06": "-0.13 0.99 0.02"}, {"nucleus": "¹⁷O", "count": 1, "place_Å": "-0.23 1.85 -2.61", "from_the_nearest_atom_with_the_most_spin_Å": 2.86, "neighbours": "2 Si at 1.60 to 1.61 Å", "spin_on_each_atom": {"HSE06": 0.015, "DD-PBE0": 0.014, "r²SCAN": 0.016, "PBEsol": 0.018}, "spin_in_its_sphere_in_HSE06": {"s": 0.001, "p": 0.009}, "isotropic_a_MHz": {"HSE06": -10.4, "DD-PBE0": -10.1, "r²SCAN": -11.4, "PBEsol": -11.0}, "core's_part_of_a_in_HSE06_MHz": 1.36, "axial_b_MHz": {"HSE06": -2.15, "DD-PBE0": -2.01, "r²SCAN": -2.41, "PBEsol": -2.46}, "principal_values_in_HSE06_MHz": [-14.7, -8.3, -8.14], "axis_of_b_in_HSE06": "-0.54 0.62 -0.57", "quadrupole_coupling_eQVzz/h_MHz": {"HSE06": -5.44, "DD-PBE0": -5.54, "r²SCAN": -5.19, "PBEsol": -5.14}, "η_in_HSE06": 0.09}, {"nucleus": "¹⁷O", "count": 1, "place_Å": "-2.32 0.23 -2.40", "from_the_nearest_atom_with_the_most_spin_Å": 2.8, "neighbours": "2 Si at 1.61 Å", "spin_on_each_atom": {"HSE06": 0.013, "DD-PBE0": 0.012, "r²SCAN": 0.015, "PBEsol": 0.017}, "spin_in_its_sphere_in_HSE06": {"s": 0.001, "p": 0.01}, "isotropic_a_MHz": {"HSE06": -4.33, "DD-PBE0": -4.55, "r²SCAN": -4.94, "PBEsol": -3.86}, "core's_part_of_a_in_HSE06_MHz": 1.68, "axial_b_MHz": {"HSE06": -2.48, "DD-PBE0": -2.33, "r²SCAN": -2.87, "PBEsol": -2.8}, "principal_values_in_HSE06_MHz": [-9.29, -1.88, -1.82], "axis_of_b_in_HSE06": "0.36 -0.42 0.84", "quadrupole_coupling_eQVzz/h_MHz": {"HSE06": -4.42, "DD-PBE0": -4.52, "r²SCAN": -4.18, "PBEsol": -4.16}, "η_in_HSE06": 0.5}, {"nucleus": "¹⁷O", "count": 1, "place_Å": "-0.72 -1.23 2.08", "from_the_nearest_atom_with_the_most_spin_Å": 3.08, "neighbours": "1 Si at 1.60 Å and 1 Ga at 1.77 Å", "spin_on_each_atom": {"HSE06": 0.009, "DD-PBE0": 0.008, "r²SCAN": 0.009, "PBEsol": 0.011}, "spin_in_its_sphere_in_HSE06": {"p": 0.007}, "isotropic_a_MHz": {"HSE06": -3.4, "DD-PBE0": -3.4, "r²SCAN": -3.77, "PBEsol": -3.42}, "core's_part_of_a_in_HSE06_MHz": 1.15, "axial_b_MHz": {"HSE06": -1.7, "DD-PBE0": -1.58, "r²SCAN": -1.87, "PBEsol": -1.9}, "principal_values_in_HSE06_MHz": [-6.8, -1.8, -1.61], "axis_of_b_in_HSE06": "-0.03 -0.40 0.91", "quadrupole_coupling_eQVzz/h_MHz": {"HSE06": -4.61, "DD-PBE0": -4.64, "r²SCAN": -4.38, "PBEsol": -4.45}, "η_in_HSE06": 0.71}], "agreement_between_methods": {"about": "Each is against HSE06. The overlap is 1 − Σ|s − s′|/Σ(|s| + |s′|) over all atoms, and is 1 where their spins are the same. The counts and the mean are over the shells above that have a principal value of 5 MHz or more in HSE06, and the mean is of the changes' sizes, in the principal value whose axis lies nearest to that of HSE06's largest.", "DD-PBE0": {"overlap_of_the_atoms'_spins": 0.98, "shells_with_the_same_sign_of_a": "8 of 8", "same_strongest_shell": true, "mean_change_in_the_largest_principal_value_percent": 7}, "r²SCAN": {"overlap_of_the_atoms'_spins": 0.99, "shells_with_the_same_sign_of_a": "8 of 8", "same_strongest_shell": false, "mean_change_in_the_largest_principal_value_percent": 14}, "PBEsol": {"overlap_of_the_atoms'_spins": 0.95, "shells_with_the_same_sign_of_a": "8 of 8", "same_strongest_shell": true, "mean_change_in_the_largest_principal_value_percent": 11}}, "host_crystal": {"space_group": "P3_221", "primitive_cell_Å": ["4.9192 0.0000 0.0000", "-2.4596 4.2602 0.0000", "0.0000 0.0000 5.4160"], "supercell_matrix": [[-2, 1, 0], [-2, -3, 0], [2, 1, 2]], "nearest_image_Å": 13}, "run_times": ["a rough start in PBEsol or PBEsol+U, an HSE06 relaxation, and the couplings in HSE06 and then in the three other methods, in VASP (144 atoms): 5,486 s on 16 vCPUs (AMD EPYC)."]}